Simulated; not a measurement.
{"formula": "LuNi2B2C", "space_group": "I4/mmm", "property": "the elastic constants, and the bulk, shear and Young's moduli, in a hybrid", "method": {"name": "small strains in a hybrid, starting from the crystal as relaxed in PBE0", "program": "dft", "run_in": "PBE0", "as_run": ["The DFT code strained the relaxed crystal in PBE0. Its stresses are corrected for a coarse k-mesh by runs of r²SCAN. r²SCAN has next to no gap there, so that correction is rough. With unscreened exchange a metal's shear constants may be further off."], "in_general": "The crystal is strained slightly along each independent direction, in the hybrid that relaxed it and its own magnetic order. Each cell's atoms are relaxed on a coarse k-mesh, and r²SCAN's change of stress on a fine one corrects for that, except in a magnetic or correlated insulator, or where a strain nearly closes r²SCAN's gap. The moduli are Hill's means at 0 K. The DFT code relaxes the crystal and each strained cell's atoms, and gives the stresses. Our own scripts combine them and fit the constants."}, "caution": "Some of these results are doubtful; see the notes after them.", "structure": {"cell": {"a": 3.471, "c": 10.333}, "sites": [["Lu", "2a", 0, 0, 0], ["Ni", "4d", 0, 0.5, 0.25], ["B", "4e", 0, 0, 0.3563], ["C", "2b", 0, 0, 0.5]], "relaxed_in": "PBE0", "starting_structure": "a calculated one from the Materials Project"}, "values": {"bulk_modulus_in_GPa": 201, "shear_modulus_in_GPa": 75, "Young's_modulus_in_GPa": 200}, "notes_on_the_results": {"notes": ["The DFT code strained the relaxed crystal in PBE0. Its stresses are corrected for a coarse k-mesh by runs of r²SCAN. r²SCAN has next to no gap there, so that correction is rough. With unscreened exchange a metal's shear constants may be further off.", "Elastic constants in GPa (atoms relaxed under strains of about 2%, x along a and y in the plane of a and b): C₁₁ = 289, C₁₂ = 158, C₁₃ = 160, C₃₃ = 277, C₄₄ = 67.4, C₆₆ = 129.", "A polycrystal, by Hill's mean: bulk modulus 201 GPa, shear modulus 75.0 GPa, Young's modulus 200 GPa, Poisson's ratio 0.33.", "With 486 k-points on the coarse mesh in place of 243, the bulk and shear moduli are 200 and 68.7 GPa, and single strains' stiffnesses move by up to 21%.", "Held at the hybrid's lattice and not its own, and with its atoms relaxed, r²SCAN gives a bulk modulus of 204 GPa and a shear modulus of 76.3 GPa."], "on_the_method": {"caveats": ["With 486 k-points on the coarse mesh in place of 243, the bulk and shear moduli are 200 and 68.7 GPa, and single strains' stiffnesses move by up to 21%."]}}, "run_times": {"this_calculation": ["r²SCAN relaxation in a fixed cell for the elastic constants, 5 runs (6 atoms, 20×20×20 k-mesh): from 25 s (3 steps) to 4.5 min (5 steps) on 16 vCPUs, summing to 11 min.", "PBE0 relaxation in a fixed cell for the elastic constants, 4 runs (6 atoms, 243 k-points): from 74 s (4 steps) to 4.1 min (5 steps) on 16 vCPUs (AMD EPYC), summing to 8.9 min.", "r²SCAN single point for the elastic constants, 8 runs (6 atoms): from 6 s (243 k-points) to 10 s (486 k-points) on 4 vCPUs (AMD EPYC), summing to 61 s.", "r²SCAN single point for the elastic constants, 4 runs (6 atoms, 20×20×20 k-mesh): 15 to 43 s each on 16 vCPUs, summing to 2.1 min.", "PBE0 single point for the elastic constants, 4 runs (6 atoms, 486 k-points): 63 s to 2.4 min each on 16 vCPUs (AMD EPYC), summing to 6.2 min.", "Together these used 7.5 vCPU-hours."]}}